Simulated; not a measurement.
{"formula": "CrNb3(PO4)6", "space_group": "R3", "property": "refractive index and optical absorption", "method": {"name": "r²SCAN+U by independent particles, moved to HSE06's gap, without excitons, local fields, phonons or spin–orbit coupling", "program": "dft", "known_error": "We have no test on magnets, and in our tests on 54 other crystals with direct gaps over 1.2 eV, it missed the refractive index measured below the gap by 3% on average."}, "notes": ["In a magnet one shift for all transitions is crude, and those within an ion's own shell, which colour many such crystals, are missing.", "The onsets share the error of HSE06's gap. In our tests on 44 magnetic insulators of 3d metals, HSE06 missed the measured gap, mostly an edge of absorption, by 0.7 eV on average, and was usually too wide.", "Coordinates of k are in the reciprocal axes of the conventional cell.", "The remaining notes are on the crystal's structure and ground state.", "In our tests on oxides, the gap in r²SCAN with a U missed measured ones by 0.5 eV on average, and was about as often too wide as too narrow.", "r²SCAN+U can choose the wrong magnetic order, or give one to a crystal that really has none."], "caution": "The crystal's structure or ground state is in some doubt; see the notes after the results.", "structure": {"cell": {"a": 8.615, "c": 22.204}, "sites": [["Cr", "3a", 0, 0, 0.0013], ["Nb", "3a", 0, 0, 0.2176], ["Nb", "3a", 0, 0, 0.4991], ["Nb", "3a", 0, 0, 0.715], ["P", "9b", 0.0042, 0.2789, 0.1051], ["P", "9b", 0.0084, 0.7183, 0.6083], ["O", "9b", 0.0159, 0.824, 0.5513], ["O", "9b", 0.048, 0.2106, 0.7622], ["O", "9b", 0.013, 0.8199, 0.2661], ["O", "9b", 0.0558, 0.2088, 0.0518], ["O", "9b", 0.1535, 0.4739, 0.1165], ["O", "9b", 0.1609, 0.4731, 0.83], ["O", "9b", 0.1736, 0.709, 0.3286], ["O", "9b", 0.1812, 0.7209, 0.6161]], "relaxed_in": "r²SCAN+U (U = 1 eV on Cr)", "starting_structure": "a calculated one from the Materials Project"}, "values": {"refractive_index_at_long_wavelengths": 1.79, "electronic_permittivity": 3.19, "refractive_index_at_589_nm": 1.83, "refractive_index_at_589_nm_by_polarisation": {"across c": 1.84, "along c": 1.82}, "birefringence_at_long_wavelengths": 0.014, "birefringence_at_589_nm": 0.016, "abbe_number": 25, "onset_of_direct_absorption_at_1_per_μm_eV": 3.99, "onset_above_band_gap_eV": 0.04, "onset_of_direct_absorption_at_10_per_μm_eV": 4.91, "direct_absorption_at_589_nm_per_μm": 0, "efficiency_of_an_ideal_solar_cell_0.5_μm_thick_by_direct_absorption_percent": 0.0}, "ground_state": {"method": "r²SCAN+U", "program": "dft", "energy_above_hull_meV_per_atom": 0, "magnetic_order": "ferromagnetic", "kind_of_order_is_decided_in_this_method": false}, "notes_on_the_results": {"notes": ["Every transition is moved up by 1.26 eV, which makes the least direct gap 3.96 eV, as in HSE06. That is also its band gap, to within 0.02 eV.", "The transition across r²SCAN+U's least direct gap, at the zone-boundary point k = (0, 0, 1.5), is forbidden or nearly so: its Kane energy 2|p|²/m is under 0.01 eV. The first transition at that point whose mean Kane energy is 1 eV or more lies 1.01 eV higher.", "The polarisations' onsets lie close together: their spread, from where one reaches 1 per μm to where all do, is 0.01 eV.", "Up to 11 eV, the mean ε₂, smoothed, has peaks of 0.47 at 4.3 eV, 4.1 at 5.6 eV and 2.5 at 7.5 eV.", "The remaining notes are on the crystal's structure and ground state.", "The magnetic order is undecided, since the lowest states are too close to rank with confidence. The spins lie 8.6 Å or more apart and hardly couple, so they would be paramagnetic at all but the lowest temperatures."]}, "run_times": {"this_property": ["HSE06 single point with band energies (34 atoms, 16 k-points, bands at 5 k-points, spin-polarised): 4.5 min on 16 vCPUs (AMD EPYC).", "r²SCAN+U single point with independent-particle optics, 2 runs (34 atoms, 98 k-points, spin-polarised): 80 s (1 k-point for the optics, 74 empty bands) and 29 min (122 empty bands) on 16 vCPUs (AMD EPYC).", "Together these used 9.2 vCPU-hours."]}}